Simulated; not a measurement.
{"host": "amorphous Ta₅₀C₂₅N₂₅", "what": "The cells of an amorphous conductor, as hosts for diffusing guests.", "lab_check": "Only four hosts' densities were compared with measured ones, and with no pass mark. The main method's was 3% under that of Ta–Si–N (from Pokela et al.'s atomic density, 1991), 7% over that of Ni–P (Ogi et al., 2002), 0.2% under that of CuZr (as quoted in arXiv:2508.11989), and 3% under that of Pd₄Si (as quoted by Rodríguez et al., 2022).", "method": "Plane-wave PAW r²SCAN, with a Gaussian smearing of 0.1 eV. The lattices and values are on a shifted 2×2×2 mesh, and the atoms were last relaxed at the one k-point (¼, ¼, ¼). PBEsol's and RPBE's densities only scale those cells to the same pressure. The states at the Fermi level are a mean over 0.5 eV, of both spins. Neighbours lie within 0.45 Å of the sum of the two covalent radii.", "cells": "3 periodic cells with no surface, chosen from four or five for a low energy and no strong Bragg peak, though so small a cell can be partly ordered or demixed. Learned potentials quenched them from the melt (NEP89, under 1 GPa, at about 800 K/ps; PET-MAD-S 1.6 at about 400 K/ps), with springs to keep hot anions from pairing. The learned PET-MAD-S 1.6 annealed each briefly and kept whichever of 370 or more local disturbances, swaps of unlike atoms among them, lowered it, and r²SCAN relaxed it to about zero stress. Such a glass can still settle further, and a deposited film can be more porous, less pure or crystalline.", "atoms_in_a_cell": {"C": 28, "N": 28, "Ta": 56}, "in_r²SCAN_without_spin": {"density_g_cm3": 13.26, "one_cell's_rough_bulk_modulus_GPa": 240, "states_at_the_Fermi_level_per_eV_and_atom": 0.29, "mean_Bader_charges_e": {"C": -1.75, "N": -1.7, "Ta": 1.73}}, "density_g_cm3": {"r²SCAN": 13.26, "PBEsol": 13.45, "RPBE": 12.9}, "neighbours_in_r²SCAN": {"C around C": {"count": 0.21, "mean_Å": 1.47}, "Ta around C": {"count": 5.48, "mean_Å": 2.25}, "Ta around N": {"count": 4.87, "mean_Å": 2.18}, "C around Ta": {"count": 2.74, "mean_Å": 2.25}, "N around Ta": {"count": 2.43, "mean_Å": 2.18}, "Ta around Ta": {"count": 10.38, "mean_Å": 3.19}}, "cells_in_r²SCAN_Å": [{"lattice": [[11.214, 0.184, -0.168], [0.182, 11.014, 0.09], [-0.168, 0.092, 11.123]], "atoms": "C 3.27 4.17 6.27; C 4.95 0.10 2.37; C 8.27 2.33 7.64; C 6.43 7.09 6.03; C 7.52 10.07 10.31; C 1.18 9.34 7.63; C 0.40 3.12 6.90; C 6.73 10.82 4.86; C 4.23 5.57 3.10; C 2.78 1.39 7.50; C 9.47 2.64 4.71; C -0.02 5.65 8.92; C 8.14 10.27 7.66; C 5.55 6.15 6.57; C 5.80 2.57 5.67; C 10.22 0.21 -0.00; C 8.77 7.81 11.02; C 2.68 0.39 4.79; C 1.52 0.79 10.25; C 9.78 5.55 3.46; C 5.46 0.87 8.21; C 9.09 10.78 2.65; C 9.97 2.78 1.65; C 3.16 8.71 5.29; C 10.48 1.87 8.86; C 5.44 6.41 9.91; C 8.89 5.18 6.62; C 4.80 9.62 10.62; N 8.90 5.09 1.01; N 2.78 6.96 7.88; N 10.44 8.61 8.38; N 0.99 8.95 10.68; N 5.24 3.79 8.68; N 1.49 5.91 2.72; N 3.83 3.97 0.74; N 6.51 6.62 1.43; N 0.89 3.36 3.83; N 3.96 9.59 8.14; N 8.06 4.88 9.35; N 5.07 8.48 3.23; N 2.23 8.93 2.20; N 3.92 2.81 3.65; N 6.89 4.92 4.33; N 2.50 6.60 10.61; N 0.13 8.80 4.93; N 0.16 5.98 0.51; N 9.15 8.14 5.78; N 1.23 3.46 0.93; N 6.78 2.86 2.10; N 10.52 8.26 2.14; N 0.45 6.07 5.80; N 7.76 8.01 3.54; N 4.38 1.57 10.74; N 2.54 4.21 8.92; N 7.15 1.80 10.64; N 0.96 0.37 2.70; Ta 1.53 7.81 6.25; Ta 10.17 1.67 6.71; Ta 2.76 4.12 2.53; Ta 6.08 9.89 8.63; Ta 10.36 9.78 6.55; Ta 4.52 8.12 6.79; Ta 4.53 2.52 7.31; Ta 8.37 6.39 4.90; Ta 8.41 1.43 1.37; Ta 2.74 2.17 0.28; Ta 7.01 3.17 9.15; Ta 9.52 9.11 3.83; Ta 10.95 1.97 3.28; Ta 1.08 7.62 9.09; Ta 3.21 7.42 3.38; Ta 8.54 0.67 9.26; Ta 7.13 5.25 -0.02; Ta 6.09 6.61 3.36; Ta 10.66 4.42 5.13; Ta 4.21 5.33 7.86; Ta 7.80 3.53 5.77; Ta 5.95 1.66 3.63; Ta 9.25 9.65 0.85; Ta 5.65 3.00 0.51; Ta 4.71 10.07 4.54; Ta 6.50 8.19 11.04; Ta 4.48 5.93 0.85; Ta 10.12 6.84 7.19; Ta 6.88 9.81 2.81; Ta 6.98 6.59 8.25; Ta 6.28 11.06 0.22; Ta 3.58 0.36 9.29; Ta 0.17 6.83 3.82; Ta 1.33 10.50 0.90; Ta 10.89 2.27 10.90; Ta 8.46 3.76 3.03; Ta 10.95 4.72 1.77; Ta 8.63 8.70 9.07; Ta 3.11 1.11 2.88; Ta 3.95 7.87 9.66; Ta 1.58 7.35 0.99; Ta 1.41 4.97 7.39; Ta 9.83 4.00 8.19; Ta 8.51 0.72 4.35; Ta 7.30 9.07 6.07; Ta 2.63 10.51 6.77; Ta 1.35 2.35 8.67; Ta 0.25 10.49 9.32; Ta 1.63 9.82 4.00; Ta 1.27 4.80 10.38; Ta 2.10 2.48 5.70; Ta 6.85 0.95 6.67; Ta 8.81 6.95 1.96; Ta 4.78 4.26 4.81; Ta 9.59 6.06 10.27; Ta 4.22 9.40 1.50"}, {"lattice": [[10.923, 0.067, -0.241], [0.067, 10.961, -0.185], [-0.243, -0.185, 11.261]], "atoms": "C 0.03 4.72 11.02; C 0.29 7.68 8.08; C 3.04 2.38 10.84; C 4.96 4.34 9.57; C 3.19 9.48 10.69; C 9.30 3.60 1.75; C 9.14 1.72 3.98; C 9.57 7.91 5.19; C 3.17 7.66 1.84; C 2.61 4.64 1.79; C 7.91 2.67 9.00; C 9.21 6.81 9.10; C 3.33 10.29 5.08; C 5.33 7.54 9.67; C 0.91 8.22 -0.15; C 3.18 6.96 7.61; C 8.77 1.77 0.05; C 9.46 4.57 2.80; C 7.15 7.41 6.11; C 10.90 10.85 -0.37; C 7.17 0.48 6.57; C 0.36 10.73 2.87; C 5.64 6.11 1.04; C 7.06 3.65 3.92; C 0.09 6.77 1.94; C 0.69 0.71 11.19; C 8.92 9.38 5.25; C 0.10 7.75 4.94; N 7.41 6.55 3.33; N -0.11 5.13 7.02; N 2.34 2.16 5.41; N 2.76 10.02 8.14; N 5.33 5.10 6.55; N 5.36 9.28 7.16; N 8.87 8.63 2.68; N 5.94 8.63 2.34; N 2.42 4.75 5.89; N 10.44 2.62 6.10; N 2.66 7.78 4.97; N 8.10 4.65 6.64; N 4.22 4.36 4.14; N 1.80 1.75 8.33; N 5.39 2.49 7.44; N 9.74 10.51 7.91; N 0.34 0.01 6.06; N 4.95 1.63 4.81; N 5.89 10.32 0.11; N 6.13 3.16 1.03; N 4.33 1.17 2.04; N 2.04 4.29 8.79; N 7.03 10.10 9.11; N 8.21 5.69 0.29; N 4.63 0.85 9.41; N 6.97 10.58 3.90; N 0.88 2.63 2.81; N 8.82 8.82 -0.03; Ta 5.47 10.53 5.38; Ta 9.53 1.10 9.52; Ta 4.86 8.14 0.47; Ta 5.88 10.70 2.18; Ta 10.22 9.02 9.35; Ta 8.97 10.66 3.31; Ta 9.97 6.78 -0.14; Ta 3.43 8.82 6.59; Ta 5.15 2.93 2.98; Ta 10.71 9.20 6.42; Ta 1.38 3.42 7.01; Ta 7.77 2.12 1.84; Ta 1.34 9.60 4.38; Ta 4.25 5.83 2.63; Ta 10.46 9.20 1.28; Ta 9.48 3.50 7.69; Ta 7.21 4.86 2.04; Ta 4.23 3.27 5.98; Ta 3.87 6.12 5.38; Ta 7.59 7.55 1.39; Ta 2.03 8.25 9.32; Ta 2.43 2.09 1.44; Ta 3.32 5.75 9.29; Ta 7.54 9.36 7.06; Ta 7.25 8.47 4.20; Ta 9.03 3.76 4.79; Ta 6.53 4.08 8.04; Ta 3.25 0.82 3.84; Ta 4.39 4.27 0.35; Ta 2.02 6.44 0.44; Ta 3.78 2.82 8.86; Ta 10.52 1.43 1.42; Ta 8.88 3.71 10.78; Ta 5.52 7.13 7.54; Ta 9.55 6.61 3.32; Ta 9.32 0.81 6.45; Ta 1.58 7.04 3.33; Ta 2.49 0.42 9.92; Ta 0.89 2.92 10.12; Ta 0.38 4.52 1.83; Ta 7.08 1.64 4.68; Ta 2.21 3.93 3.89; Ta 7.57 8.04 9.52; Ta 0.33 1.55 4.56; Ta 2.16 0.43 6.76; Ta 7.95 10.79 -0.12; Ta 4.89 9.65 9.32; Ta 6.26 5.77 10.38; Ta 5.20 1.46 0.21; Ta 6.57 1.11 8.49; Ta 2.26 9.56 1.11; Ta 0.13 5.61 9.08; Ta 6.82 5.61 5.09; Ta 4.09 8.71 3.55; Ta 8.98 6.60 6.96; Ta 1.28 6.58 6.46"}, {"lattice": [[11.347, -0.222, 0.231], [-0.222, 11.064, -0.08], [0.231, -0.08, 10.857]], "atoms": "C 3.14 8.21 1.23; C 4.74 5.30 5.40; C 4.88 6.99 8.75; C 3.57 6.14 3.10; C 8.70 5.11 1.27; C 0.77 9.01 2.05; C 1.09 2.14 7.56; C 9.62 8.46 10.61; C 6.16 1.24 6.09; C 6.95 4.77 9.83; C 3.56 10.70 7.05; C 10.36 0.01 2.82; C 8.72 7.51 10.07; C 11.37 5.42 6.86; C 0.81 9.68 5.98; C 8.63 0.18 5.26; C 1.19 10.05 10.21; C 0.66 5.95 1.09; C 9.97 8.27 7.25; C 4.23 8.94 4.26; C 7.97 2.36 0.42; C 5.11 8.73 5.44; C 6.51 5.41 2.92; C 7.00 5.86 6.94; C 4.05 10.53 0.13; C 4.77 3.54 7.81; C 8.40 5.80 7.35; C 1.15 4.75 6.65; N 0.27 0.94 5.11; N 7.97 10.59 10.53; N 1.74 0.77 2.64; N 10.34 2.86 6.05; N 7.17 10.43 2.48; N 2.90 7.07 6.65; N 5.81 7.92 1.54; N 8.78 2.84 8.48; N 7.78 0.17 8.21; N 0.54 7.37 9.17; N 7.16 8.47 7.53; N 10.31 10.70 8.46; N 2.63 5.04 9.59; N 5.63 1.63 9.79; N 1.80 2.32 10.67; N 0.29 3.11 3.22; N 6.07 3.03 3.91; N 9.89 6.68 4.66; N 7.84 3.55 6.05; N 7.62 7.96 3.96; N 9.07 4.04 3.78; N 3.01 3.44 4.01; N 1.22 6.53 4.10; N 5.10 0.48 3.23; N 10.67 4.76 9.66; N 10.42 0.66 0.27; N 4.74 5.02 0.70; N 4.26 2.54 1.49; Ta 7.64 3.41 2.37; Ta 4.79 8.23 10.52; Ta 2.73 5.60 5.37; Ta 5.51 7.19 3.54; Ta 3.48 1.58 3.12; Ta 0.96 4.21 10.44; Ta 2.72 6.96 8.64; Ta 4.94 1.25 7.83; Ta 2.97 6.06 0.91; Ta 8.36 1.74 6.71; Ta 8.68 0.69 1.56; Ta 8.65 9.37 8.72; Ta 7.47 9.00 0.83; Ta 6.67 4.76 4.98; Ta 4.72 4.97 9.45; Ta 0.35 9.32 8.27; Ta 10.45 4.22 2.24; Ta 6.92 1.04 4.02; Ta 0.07 7.67 5.54; Ta 6.98 6.84 8.87; Ta 2.80 8.98 6.13; Ta 6.69 6.02 0.84; Ta 4.70 -0.13 5.21; Ta 9.54 4.78 5.64; Ta 0.82 1.02 9.32; Ta 10.54 9.72 1.01; Ta 1.13 2.96 5.27; Ta 0.40 10.38 3.70; Ta 9.20 1.08 9.57; Ta 5.80 3.20 0.22; Ta 4.38 3.02 5.62; Ta 6.95 10.20 6.42; Ta 10.19 6.42 8.27; Ta 10.08 10.22 6.29; Ta 1.20 8.05 0.13; Ta 2.21 10.36 1.21; Ta 11.18 7.05 2.97; Ta 8.67 9.70 3.74; Ta 6.87 3.91 7.86; Ta 3.69 1.48 10.75; Ta 2.61 3.61 7.85; Ta 3.02 10.10 9.02; Ta 6.02 10.80 9.88; Ta 8.80 3.94 10.28; Ta 2.57 8.03 3.22; Ta 10.09 6.44 0.31; Ta 8.48 6.23 3.20; Ta 1.65 4.81 2.95; Ta 8.28 7.53 5.95; Ta 5.15 6.98 6.62; Ta 10.02 1.70 4.23; Ta 10.90 3.33 8.00; Ta 4.69 4.29 2.67; Ta 4.85 9.78 2.11; Ta 1.94 0.61 6.43; Ta 0.33 1.75 1.54"}], "run_times": ["r²SCAN relaxations of a host's cell, and its pressures in PBEsol and RPBE, in the DFT code, 3 runs (112 atoms): 53 to 64 s each on one H200.", "r²SCAN relaxations of a host's cell, and its pressures in PBEsol and RPBE, in the DFT code (112 atoms): 51 s on one H100.", "a search for open vacancies on the learned potential PET-MAD-S 1.6, 3 runs (112 atoms): 1,766 to 2,450 s each on 8 vCPUs (AMD EPYC).", "a search for paths on the learned potential PET-MAD-S 1.6, 3 runs (111 atoms): 2,410 to 2,946 s each on 4 vCPUs (AMD EPYC).", "r²SCAN relaxations and elastic bands in the DFT code, for a hop into a vacancy, 12 runs (111 atoms): 32 to 100 s each on one H200.", "searches for lower electronic states, and single points in r²SCAN, PBEsol and RPBE, in the DFT code (112 atoms): 44 s on one H100.", "searches for lower electronic states, and single points in r²SCAN, PBEsol and RPBE, in the DFT code, 2 runs (112 atoms): 37 to 47 s each on one H200.", "r²SCAN relaxations at two volumes in the DFT code (112 atoms): 17 s on one H200."]}